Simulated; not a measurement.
{"series": "A free film of antipolar orthorhombic (Pbca) Hf0.5Zr0.5O2 with (100) faces, 6 layers of cations thick, at its crystal's own lattice, bare", "what_changes": "the cell, in which a larger one allows more reconstructions", "about": "These values are gathered from the members' own records, and the series may have further members that aren't given here. A pair of members is compared in the methods that have both. The methods disagree on it if two put it in opposite orders, each by more than any stated margin, and it's otherwise too close to tell if one is within that margin. Signs are counted likewise. A percentage is null where the mean size is within the margin. Agreement between methods doesn't show that they're right.", "quantities": [{"quantity": "the mean surface energy of its two faces, in J/m²", "methods_and_checks": ["Single points, in VASP unless another code is named, on r²SCAN+rVV10 structures that the learned potential PET-MAD searched, at 0 K with static nuclei. One-shot HSE06 is HSE06's energy and levels on r²SCAN+rVV10's orbitals, without self-consistency. r²SCAN+rVV10's bare surface energies, as means over Wulff shapes, against 17 measured on oxides, nearly all by calorimetry on powders: 28% off on average (our mark is 25%), and 7 are too large in size; the changes between them are 79% off (mark 50%), and 37 of 49 go the right way. This missed our marks. The measurements disagree too: monoclinic ZrO2 has 3.45 J/m² by its heat of solution (Radha et al., 2009), and 1.93 by that of adsorbing water (Drazin and Castro, 2015). r²SCAN+rVV10's shifts of the outer atoms, against 18 from diffraction on TiO2, Al2O3, MgO and ZnO: 64% off on average (our mark is 40%), and 12 are too large in size; 16 of 18 have the right sign. This missed our marks. A search with twice the effort, from another seed, found a lower form, by over 0.02 J/m², in 0 of 40 bare films that keep their phase. The largest gain was 0.00 J/m², or 0% of their mean surface energy. The records give the forms so found, but a film with no such start may have missed as much."], "members": [{"member": "1×1", "note": "A film that we count as having left this phase is 0.36 J/m² lower in r²SCAN+rVV10. Any faces with which it leaves its phase are passed over, so its faces needn't be those that it has at other thicknesses.", "r²SCAN+rVV10": 2.234, "r²SCAN": 1.985, "PBEsol": 1.83, "LDA": 2.051, "one-shot HSE06": 1.848, "HSE06": 1.843}, {"member": "1×2", "note": "A film that we count as having left this phase is 0.15 J/m² lower in r²SCAN+rVV10. Any faces with which it leaves its phase are passed over, so its faces needn't be those that it has at other thicknesses. It may be partway to the polar orthorhombic (Pca2₁) phase, whose crystal, turned and evenly strained, fits its middle better than its own does: the atoms are a root-mean-square 0.24 Å off, against 0.28. It lies on another cut of the crystal than the one that breaks the fewest bonds, on which it ended higher or left its phase. Like films may lie on either cut, and a difference between them can be mainly due to that. Though it passes our marks, it may lie between the polar and antipolar phases, so its energy and stress aren't counted as its faces' own. It isn't the lowest form, as in the face's smallest cell a film that we count as having left this phase lies 0.24 J/m² lower in r²SCAN+rVV10."}, {"member": "2×1", "note": "It isn't the lowest form, as in the face's smallest cell a film that we count as having left this phase lies 0.22 J/m² lower in r²SCAN+rVV10.", "r²SCAN+rVV10": 2.097, "r²SCAN": 1.817, "PBEsol": 1.693, "LDA": 1.965, "one-shot HSE06": 1.654, "HSE06": 1.649}], "agreement": {"margin": 0.02, "all methods": {"on_each_member's_sign": {"agree": 2, "disagree": 0}, "on_each_pair's_order": {"agree": 1, "disagree": 0}}, "r²SCAN against r²SCAN+rVV10": {"on_each_member's_sign": {"agree": 2, "disagree": 0}, "on_each_pair's_order": {"agree": 1, "disagree": 0}, "mean_difference": -0.264, "mean_absolute_difference_as_percent_of_the_mean_size": 12.2, "mean_absolute_difference_in_changes_between_members_as_percent_of_their_mean_size": 22.6}, "PBEsol against r²SCAN+rVV10": {"on_each_member's_sign": {"agree": 2, "disagree": 0}, "on_each_pair's_order": {"agree": 1, "disagree": 0}, "mean_difference": -0.404, "mean_absolute_difference_as_percent_of_the_mean_size": 18.7, "mean_absolute_difference_in_changes_between_members_as_percent_of_their_mean_size": 0.0}, "LDA against r²SCAN+rVV10": {"on_each_member's_sign": {"agree": 2, "disagree": 0}, "on_each_pair's_order": {"agree": 1, "disagree": 0}, "mean_difference": -0.157, "mean_absolute_difference_as_percent_of_the_mean_size": 7.3, "mean_absolute_difference_in_changes_between_members_as_percent_of_their_mean_size": 37.2}, "one-shot HSE06 against r²SCAN+rVV10": {"on_each_member's_sign": {"agree": 2, "disagree": 0}, "on_each_pair's_order": {"agree": 1, "disagree": 0}, "mean_difference": -0.414, "mean_absolute_difference_as_percent_of_the_mean_size": 19.1, "mean_absolute_difference_in_changes_between_members_as_percent_of_their_mean_size": 41.6}, "HSE06 against r²SCAN+rVV10": {"on_each_member's_sign": {"agree": 2, "disagree": 0}, "on_each_pair's_order": {"agree": 1, "disagree": 0}, "mean_difference": -0.419, "mean_absolute_difference_as_percent_of_the_mean_size": 19.4, "mean_absolute_difference_in_changes_between_members_as_percent_of_their_mean_size": 41.6}}}, {"quantity": "the film's energy over the compound's usual crystal, in meV per cation", "methods_and_checks": ["Single points, in VASP unless another code is named, on r²SCAN+rVV10 structures that the learned potential PET-MAD searched, at 0 K with static nuclei. One-shot HSE06 is HSE06's energy and levels on r²SCAN+rVV10's orbitals, without self-consistency. r²SCAN+rVV10's bare surface energies, as means over Wulff shapes, against 17 measured on oxides, nearly all by calorimetry on powders: 28% off on average (our mark is 25%), and 7 are too large in size; the changes between them are 79% off (mark 50%), and 37 of 49 go the right way. This missed our marks. The measurements disagree too: monoclinic ZrO2 has 3.45 J/m² by its heat of solution (Radha et al., 2009), and 1.93 by that of adsorbing water (Drazin and Castro, 2015). r²SCAN+rVV10's shifts of the outer atoms, against 18 from diffraction on TiO2, Al2O3, MgO and ZnO: 64% off on average (our mark is 40%), and 12 are too large in size; 16 of 18 have the right sign. This missed our marks. A search with twice the effort, from another seed, found a lower form, by over 0.02 J/m², in 0 of 40 bare films that keep their phase. The largest gain was 0.00 J/m², or 0% of their mean surface energy. The records give the forms so found, but a film with no such start may have missed as much."], "members": [{"member": "1×1", "note": "A film that we count as having left this phase is 0.36 J/m² lower in r²SCAN+rVV10. Any faces with which it leaves its phase are passed over, so its faces needn't be those that it has at other thicknesses.", "r²SCAN+rVV10": 638.0, "r²SCAN": 588.6, "PBEsol": 545.7, "LDA": 592.8, "one-shot HSE06": 564.7, "HSE06": 563.9}, {"member": "1×2", "note": "A film that we count as having left this phase is 0.15 J/m² lower in r²SCAN+rVV10. Any faces with which it leaves its phase are passed over, so its faces needn't be those that it has at other thicknesses. It may be partway to the polar orthorhombic (Pca2₁) phase, whose crystal, turned and evenly strained, fits its middle better than its own does: the atoms are a root-mean-square 0.24 Å off, against 0.28. It lies on another cut of the crystal than the one that breaks the fewest bonds, on which it ended higher or left its phase. Like films may lie on either cut, and a difference between them can be mainly due to that. Though it passes our marks, it may lie between the polar and antipolar phases, so its energy and stress aren't counted as its faces' own. It isn't the lowest form, as in the face's smallest cell a film that we count as having left this phase lies 0.24 J/m² lower in r²SCAN+rVV10.", "r²SCAN+rVV10": 606.9, "r²SCAN": 544.0, "PBEsol": 515.9, "LDA": 586.4, "one-shot HSE06": 508.0, "HSE06": 507.8}, {"member": "2×1", "note": "It isn't the lowest form, as in the face's smallest cell a film that we count as having left this phase lies 0.22 J/m² lower in r²SCAN+rVV10.", "r²SCAN+rVV10": 600.3, "r²SCAN": 542.4, "PBEsol": 508.0, "LDA": 569.1, "one-shot HSE06": 511.0, "HSE06": 510.4}], "agreement": {"margin": 3.0, "all methods": {"on_each_member's_sign": {"agree": 3, "disagree": 0}, "on_each_pair's_order": {"agree": 2, "disagree": 0, "too_close_to_tell": 1}}, "r²SCAN against r²SCAN+rVV10": {"on_each_member's_sign": {"agree": 3, "disagree": 0}, "on_each_pair's_order": {"agree": 2, "disagree": 0, "too_close_to_tell": 1}, "mean_difference": -56.7, "mean_absolute_difference_as_percent_of_the_mean_size": 9.2, "mean_absolute_difference_in_changes_between_members_as_percent_of_their_mean_size": 35.8}, "PBEsol against r²SCAN+rVV10": {"on_each_member's_sign": {"agree": 3, "disagree": 0}, "on_each_pair's_order": {"agree": 3, "disagree": 0}, "mean_difference": -91.9, "mean_absolute_difference_as_percent_of_the_mean_size": 14.9, "mean_absolute_difference_in_changes_between_members_as_percent_of_their_mean_size": 3.4}, "LDA against r²SCAN+rVV10": {"on_each_member's_sign": {"agree": 3, "disagree": 0}, "on_each_pair's_order": {"agree": 3, "disagree": 0}, "mean_difference": -32.3, "mean_absolute_difference_as_percent_of_the_mean_size": 5.3, "mean_absolute_difference_in_changes_between_members_as_percent_of_their_mean_size": 65.5}, "one-shot HSE06 against r²SCAN+rVV10": {"on_each_member's_sign": {"agree": 3, "disagree": 0}, "on_each_pair's_order": {"agree": 2, "disagree": 0, "too_close_to_tell": 1}, "mean_difference": -87.2, "mean_absolute_difference_as_percent_of_the_mean_size": 14.2, "mean_absolute_difference_in_changes_between_members_as_percent_of_their_mean_size": 67.9}, "HSE06 against r²SCAN+rVV10": {"on_each_member's_sign": {"agree": 3, "disagree": 0}, "on_each_pair's_order": {"agree": 2, "disagree": 0, "too_close_to_tell": 1}, "mean_difference": -87.7, "mean_absolute_difference_as_percent_of_the_mean_size": 14.3, "mean_absolute_difference_in_changes_between_members_as_percent_of_their_mean_size": 66.3}}}, {"quantity": "the film's gap, in eV", "methods_and_checks": ["Single points, in VASP unless another code is named, on r²SCAN+rVV10 structures that the learned potential PET-MAD searched, at 0 K with static nuclei. One-shot HSE06 is HSE06's energy and levels on r²SCAN+rVV10's orbitals, without self-consistency. The crystals' ionisation energies in HSE06, one-shot or self-consistent, against 9 from photoemission on oxides and GaN: 7% off on average (our mark is 10%), and 3 are too large in size; the changes between them are 71% off (mark 50%), and 24 of 27 go the right way. This missed our marks. A search with twice the effort, from another seed, found a lower form, by over 0.02 J/m², in 0 of 40 bare films that keep their phase. The largest gain was 0.00 J/m², or 0% of their mean surface energy. The records give the forms so found, but a film with no such start may have missed as much. One-shot gaps are wider than self-consistent ones by 10% in TiO2, 32% in CeO2, and within 5% of them in our other compounds that had both."], "members": [{"member": "1×1", "note": "A film that we count as having left this phase is 0.36 J/m² lower in r²SCAN+rVV10. Any faces with which it leaves its phase are passed over, so its faces needn't be those that it has at other thicknesses.", "r²SCAN+rVV10": 4.14, "one-shot HSE06": 5.35, "HSE06": 5.24}, {"member": "1×2", "note": "A film that we count as having left this phase is 0.15 J/m² lower in r²SCAN+rVV10. Any faces with which it leaves its phase are passed over, so its faces needn't be those that it has at other thicknesses. It may be partway to the polar orthorhombic (Pca2₁) phase, whose crystal, turned and evenly strained, fits its middle better than its own does: the atoms are a root-mean-square 0.24 Å off, against 0.28. It lies on another cut of the crystal than the one that breaks the fewest bonds, on which it ended higher or left its phase. Like films may lie on either cut, and a difference between them can be mainly due to that. Though it passes our marks, it may lie between the polar and antipolar phases, so its energy and stress aren't counted as its faces' own. It isn't the lowest form, as in the face's smallest cell a film that we count as having left this phase lies 0.24 J/m² lower in r²SCAN+rVV10.", "r²SCAN+rVV10": 4.38, "one-shot HSE06": 5.61, "HSE06": 5.5}, {"member": "2×1", "note": "It isn't the lowest form, as in the face's smallest cell a film that we count as having left this phase lies 0.22 J/m² lower in r²SCAN+rVV10.", "r²SCAN+rVV10": 4.15, "one-shot HSE06": 5.39, "HSE06": 5.26}], "agreement": {"margin": 0.05, "all methods": {"on_each_member's_sign": {"agree": 3, "disagree": 0}, "on_each_pair's_order": {"agree": 2, "disagree": 0, "too_close_to_tell": 1}}, "one-shot HSE06 against r²SCAN+rVV10": {"on_each_member's_sign": {"agree": 3, "disagree": 0}, "on_each_pair's_order": {"agree": 2, "disagree": 0, "too_close_to_tell": 1}, "mean_difference": 1.23, "mean_absolute_difference_as_percent_of_the_mean_size": 29.0, "mean_absolute_difference_in_changes_between_members_as_percent_of_their_mean_size": 12.5}, "HSE06 against r²SCAN+rVV10": {"on_each_member's_sign": {"agree": 3, "disagree": 0}, "on_each_pair's_order": {"agree": 2, "disagree": 0, "too_close_to_tell": 1}, "mean_difference": 1.11, "mean_absolute_difference_as_percent_of_the_mean_size": 26.3, "mean_absolute_difference_in_changes_between_members_as_percent_of_their_mean_size": 8.3}}}, {"quantity": "the crystal's ionisation energy through the film's faces, as their mean, in eV", "methods_and_checks": ["Single points, in VASP unless another code is named, on r²SCAN+rVV10 structures that the learned potential PET-MAD searched, at 0 K with static nuclei. One-shot HSE06 is HSE06's energy and levels on r²SCAN+rVV10's orbitals, without self-consistency. The crystals' ionisation energies in HSE06, one-shot or self-consistent, against 9 from photoemission on oxides and GaN: 7% off on average (our mark is 10%), and 3 are too large in size; the changes between them are 71% off (mark 50%), and 24 of 27 go the right way. This missed our marks. A search with twice the effort, from another seed, found a lower form, by over 0.02 J/m², in 0 of 40 bare films that keep their phase. The largest gain was 0.00 J/m², or 0% of their mean surface energy. The records give the forms so found, but a film with no such start may have missed as much. One-shot gaps are wider than self-consistent ones by 10% in TiO2, 32% in CeO2, and within 5% of them in our other compounds that had both."], "members": [{"member": "1×1", "note": "A film that we count as having left this phase is 0.36 J/m² lower in r²SCAN+rVV10. Any faces with which it leaves its phase are passed over, so its faces needn't be those that it has at other thicknesses.", "r²SCAN+rVV10": 7.84, "one-shot HSE06": 8.6, "HSE06": 8.59}, {"member": "1×2", "note": "A film that we count as having left this phase is 0.15 J/m² lower in r²SCAN+rVV10. Any faces with which it leaves its phase are passed over, so its faces needn't be those that it has at other thicknesses. It may be partway to the polar orthorhombic (Pca2₁) phase, whose crystal, turned and evenly strained, fits its middle better than its own does: the atoms are a root-mean-square 0.24 Å off, against 0.28. It lies on another cut of the crystal than the one that breaks the fewest bonds, on which it ended higher or left its phase. Like films may lie on either cut, and a difference between them can be mainly due to that. Though it passes our marks, it may lie between the polar and antipolar phases, so its energy and stress aren't counted as its faces' own. It isn't the lowest form, as in the face's smallest cell a film that we count as having left this phase lies 0.24 J/m² lower in r²SCAN+rVV10."}, {"member": "2×1", "note": "It isn't the lowest form, as in the face's smallest cell a film that we count as having left this phase lies 0.22 J/m² lower in r²SCAN+rVV10.", "r²SCAN+rVV10": 8.51, "one-shot HSE06": 9.27, "HSE06": 9.31}], "agreement": {"margin": 0.05, "all methods": {"on_each_member's_sign": {"agree": 2, "disagree": 0}, "on_each_pair's_order": {"agree": 1, "disagree": 0}}, "one-shot HSE06 against r²SCAN+rVV10": {"on_each_member's_sign": {"agree": 2, "disagree": 0}, "on_each_pair's_order": {"agree": 1, "disagree": 0}, "mean_difference": 0.76, "mean_absolute_difference_as_percent_of_the_mean_size": 9.3, "mean_absolute_difference_in_changes_between_members_as_percent_of_their_mean_size": 0.0}, "HSE06 against r²SCAN+rVV10": {"on_each_member's_sign": {"agree": 2, "disagree": 0}, "on_each_pair's_order": {"agree": 1, "disagree": 0}, "mean_difference": 0.775, "mean_absolute_difference_as_percent_of_the_mean_size": 9.5, "mean_absolute_difference_in_changes_between_members_as_percent_of_their_mean_size": 7.5}}}, {"quantity": "the mean surface stress, in N/m", "methods_and_checks": ["Single points, in VASP unless another code is named, on r²SCAN+rVV10 structures that the learned potential PET-MAD searched, at 0 K with static nuclei. One-shot HSE06 is HSE06's energy and levels on r²SCAN+rVV10's orbitals, without self-consistency. It hasn't been checked against measurements. A search with twice the effort, from another seed, found a lower form, by over 0.02 J/m², in 0 of 40 bare films that keep their phase. The largest gain was 0.00 J/m², or 0% of their mean surface energy. The records give the forms so found, but a film with no such start may have missed as much."], "members": [{"member": "1×1", "note": "A film that we count as having left this phase is 0.36 J/m² lower in r²SCAN+rVV10. Any faces with which it leaves its phase are passed over, so its faces needn't be those that it has at other thicknesses.", "r²SCAN+rVV10": -0.83}, {"member": "1×2", "note": "A film that we count as having left this phase is 0.15 J/m² lower in r²SCAN+rVV10. Any faces with which it leaves its phase are passed over, so its faces needn't be those that it has at other thicknesses. It may be partway to the polar orthorhombic (Pca2₁) phase, whose crystal, turned and evenly strained, fits its middle better than its own does: the atoms are a root-mean-square 0.24 Å off, against 0.28. It lies on another cut of the crystal than the one that breaks the fewest bonds, on which it ended higher or left its phase. Like films may lie on either cut, and a difference between them can be mainly due to that. Though it passes our marks, it may lie between the polar and antipolar phases, so its energy and stress aren't counted as its faces' own. It isn't the lowest form, as in the face's smallest cell a film that we count as having left this phase lies 0.24 J/m² lower in r²SCAN+rVV10."}, {"member": "2×1", "note": "It isn't the lowest form, as in the face's smallest cell a film that we count as having left this phase lies 0.22 J/m² lower in r²SCAN+rVV10.", "r²SCAN+rVV10": -0.5}]}]}